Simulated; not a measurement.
{"formula": "ErPdBi", "space_group": "F-43m", "property": "relaxed structure and ground state", "method": {"name": "PBE+D3", "program": "our DFT code", "in_general": "The crystal is relaxed with density functional theory in our DFT code, a plane-wave PAW code, using PBE+D3, with spin. That is PBE, a GGA functional, with the D3(BJ) correction for dispersion forces. DFT starts from a learned potential's guess (PET-MAD or PET-OMat) where that lies near the starting structure, and from the starting structure too where the guess goes far. A few collinear magnetic orders are tried wherever a moment survives, and the relaxation keeps the starting symmetry unless such an order lowers it. All this is at 0 K, for perfectly ordered crystals, without zero-point energy, spin–orbit coupling or a Hubbard U.", "caveats": ["Holding 4f in the core can leave false steps in formation energy against La and Lu, which keep it in the valence. We haven't measured them in PBE+D3. A frozen 4f shell overstates the lanthanides' contraction. In our r²SCAN tests against measured cells, insulators' volumes were typically 2% too large with Pr or Nd and 1 to 2% too small with Dy to Tm, against 0.5% too large with Y, La or Lu.", "Our PAW files hold the 4f electrons of Er in the core, as those of a trivalent ion, so its 4f moments and levels are left out unless a method treats that shell by name."]}, "notes": ["Er is calculated as trivalent, with its 4f electrons held in the core, so their moment and levels are left out. Its PAW file is pslibrary's, regenerated by Quantum ESPRESSO 7.5's atomic code with an added f projector that was set by agreement with VASP.", "Holding 4f in the core can leave false steps in formation energy against La and Lu, which keep it in the valence. We haven't measured them in PBE+D3. A frozen 4f shell overstates the lanthanides' contraction. In our r²SCAN tests against measured cells, insulators' volumes were typically 2% too large with Pr or Nd and 1 to 2% too small with Dy to Tm, against 0.5% too large with Y, La or Lu."], "structure": {"cell": {"a": 6.603}, "sites": [["Er", "4a", 0, 0, 0], ["Pd", "4c", 0.25, 0.25, 0.25], ["Bi", "4b", 0.5, 0.5, 0.5]], "relaxed_in": "PBE+D3", "starting_structure": "a calculated one from the Materials Project", "before_relaxation": {"space_group": "F-43m", "cell": {"a": 6.642}, "sites": [["Er", "4a", 0, 0, 0], ["Pd", "4c", 0.25, 0.25, 0.25], ["Bi", "4b", 0.5, 0.5, 0.5]]}}, "values": {"volume_Å3_per_atom": 23.99, "density_g_per_cm3": 11.14, "formation_energy_eV_per_atom": -0.926, "band_gap_eV": 0.0, "magnetic_order_without_4f_moments": "none"}, "notes_on_the_results": {"notes": ["Relaxed ErPdBi: space group F-43m, 3 atoms in the primitive cell, 23.99 Å³ per atom, 11.14 g/cm³", "Neighbours: Er has 4 Pd at 2.86 Å and 6 Bi at 3.30 Å. Pd has 4 Er at 2.86 Å and 4 Bi at 2.86 Å. Bi has 4 Pd at 2.86 Å and 6 Er at 3.30 Å.", "Formation energy: −0.926 eV per atom, from hcp Er (space group P6_3/mmc), fcc Pd (space group Fm-3m) and rhombohedral Bi (space group R-3m).", "Magnetism: no moments. No lower state came from starting with parallel spins. Er's 4f moment is left out, since its 4f electrons are held in the core.", "Band gap (PBE+D3): none, or under 0.05 eV, as the valence and conduction bands touch or nearly do. The density of states at the Fermi level, averaged over about 0.1 eV, is under 0.02 per eV per atom."]}, "run_times": {"this_calculation": ["The learned potential PET-OMat, first guess at the structure, which DFT may not use (3 atoms): 15 s on 4 vCPUs (AMD EPYC).", "Our DFT code, PBE+D3 single point, 4 runs (3 atoms): from 2 s (432 k-points, light settings) to 5 s (432 k-points, spin-polarised, light settings) on 4 vCPUs (Intel Xeon), summing to 15 s.", "Our DFT code, PBE+D3 relaxation, 2 runs (3 atoms): 12 s (8×8×8 k-mesh, 5 steps) and 27 s (14×14×14 k-mesh, 4 steps) on 4 vCPUs (Intel Xeon).", "Our DFT code, PBE+D3 single point with band energies, 3 runs (3 atoms, 9×9×9 k-mesh): from 4 s (bands at 2 k-points) to 13 s (bands at 332 k-points) on 4 vCPUs (Intel Xeon), summing to 23 s.", "s-dftd3, D3 dispersion energies at several volumes (3 atoms): 1 s on 4 vCPUs (AMD EPYC).", "Together these used 6.2 vCPU-minutes."]}}